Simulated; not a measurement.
{"series": "Permittivity and gap: perovskite SrTiO₃ with 1 La for Sr and 1 Al for Ti in 4 formula units, in the lowest arrangement found, as a (hkl) film at −2% biaxial strain", "what_changes": "the film's plane", "about": "These values are gathered from the members' own records, and the series may have further members that aren't given here. A pair of members is compared in the methods that have both. The methods disagree on it if two put it in opposite orders, each by more than any stated margin, and it's otherwise too close to tell if one is within that margin. Signs are counted likewise. A percentage is null where the mean size is within the margin. Agreement between methods doesn't show that they're right.", "quantities": [{"quantity": "1000 over the static permittivity normal to the film", "methods_and_checks": ["DFT in VASP at 0 K, in small ordered cells, from structures that the learned potential PET-MAD proposed. Each functional has its own relaxations. A ferroelectric cell's permittivity is that of one frozen domain. So a dopant or strain that makes it more polar can lower it here, and yet raise it at room temperature, by bringing the Curie point nearer. No such permittivity has a check against measurements. Of the checks against measurements that bear on such cells, r²SCAN+rVV10 passed 2 and missed 4, as the members' records say. It missed the check of changes with doping and alloying. A doped cell is one arrangement in one shape of cell, either of which can decide the sign of a change. Undoped SrTiO₃ is slightly ferroelectric here in r²SCAN+rVV10 and PBEsol, but not in the LDA, so a change that undoes this can raise its permittivity. The real crystal isn't polar even when cold, because of its ions' quantum motion, which is left out here."], "members": [{"member": "(001)", "note": "As the cell repeats, its added La and Al atoms form endless rows of sites under 4 Å apart. Its own record lists a doubt.", "r²SCAN+rVV10": 11.9, "PBEsol": 10.8, "LDA": 14.6}, {"member": "(110)", "note": "As the cell repeats, its added La and Al atoms form endless rows of sites under 4 Å apart. By formal charges, its ions' shifts give a polarisation in µC/cm² of 1.5 in r²SCAN+rVV10, 1.5 in PBEsol and 1.5 in the LDA. Its own record lists a doubt.", "r²SCAN+rVV10": 14.2, "PBEsol": 12.4, "LDA": 16.3}, {"member": "(111)", "note": "As the cell repeats, its added La and Al atoms form endless rows of sites under 4 Å apart. By formal charges, its ions' shifts give a polarisation in µC/cm² of 1 in r²SCAN+rVV10, 2 in PBEsol and 1.5 in the LDA. Its own record lists a doubt.", "r²SCAN+rVV10": 14.0, "PBEsol": 12.3, "LDA": 15.7}], "agreement": {"margin": 0.4, "all methods": {"on_each_member's_sign": {"agree": 3, "disagree": 0}, "on_each_pair's_order": {"agree": 2, "disagree": 0, "too_close_to_tell": 1}}, "PBEsol against r²SCAN+rVV10": {"on_each_member's_sign": {"agree": 3, "disagree": 0}, "on_each_pair's_order": {"agree": 2, "disagree": 0, "too_close_to_tell": 1}, "mean_difference": -1.53, "mean_absolute_difference_as_percent_of_the_mean_size": 11.5, "mean_absolute_difference_in_changes_between_members_as_percent_of_their_mean_size": 30.4}, "LDA against r²SCAN+rVV10": {"on_each_member's_sign": {"agree": 3, "disagree": 0}, "on_each_pair's_order": {"agree": 2, "disagree": 0, "too_close_to_tell": 1}, "mean_difference": 2.17, "mean_absolute_difference_as_percent_of_the_mean_size": 16.2, "mean_absolute_difference_in_changes_between_members_as_percent_of_their_mean_size": 43.5}}}, {"quantity": "1000 over the mean static permittivity", "methods_and_checks": ["DFT in VASP at 0 K, in small ordered cells, from structures that the learned potential PET-MAD proposed. Each functional has its own relaxations. A ferroelectric cell's permittivity is that of one frozen domain. So a dopant or strain that makes it more polar can lower it here, and yet raise it at room temperature, by bringing the Curie point nearer. No such permittivity has a check against measurements. Of the checks against measurements that bear on such cells, r²SCAN+rVV10 passed 2 and missed 4, as the members' records say. It missed the check of changes with doping and alloying. A doped cell is one arrangement in one shape of cell, either of which can decide the sign of a change. Undoped SrTiO₃ is slightly ferroelectric here in r²SCAN+rVV10 and PBEsol, but not in the LDA, so a change that undoes this can raise its permittivity. The real crystal isn't polar even when cold, because of its ions' quantum motion, which is left out here."], "members": [{"member": "(001)", "note": "As the cell repeats, its added La and Al atoms form endless rows of sites under 4 Å apart. Its own record lists a doubt.", "r²SCAN+rVV10": 13.6, "PBEsol": 11.8, "LDA": 15.8}, {"member": "(110)", "note": "As the cell repeats, its added La and Al atoms form endless rows of sites under 4 Å apart. By formal charges, its ions' shifts give a polarisation in µC/cm² of 1.5 in r²SCAN+rVV10, 1.5 in PBEsol and 1.5 in the LDA. Its own record lists a doubt.", "r²SCAN+rVV10": 15.8, "PBEsol": 13.0, "LDA": 16.9}, {"member": "(111)", "note": "As the cell repeats, its added La and Al atoms form endless rows of sites under 4 Å apart. By formal charges, its ions' shifts give a polarisation in µC/cm² of 1 in r²SCAN+rVV10, 2 in PBEsol and 1.5 in the LDA. Its own record lists a doubt.", "r²SCAN+rVV10": 15.3, "PBEsol": 13.0, "LDA": 16.5}], "agreement": {"margin": 0.4, "all methods": {"on_each_member's_sign": {"agree": 3, "disagree": 0}, "on_each_pair's_order": {"agree": 2, "disagree": 0, "too_close_to_tell": 1}}, "PBEsol against r²SCAN+rVV10": {"on_each_member's_sign": {"agree": 3, "disagree": 0}, "on_each_pair's_order": {"agree": 2, "disagree": 0, "too_close_to_tell": 1}, "mean_difference": -2.3, "mean_absolute_difference_as_percent_of_the_mean_size": 15.4, "mean_absolute_difference_in_changes_between_members_as_percent_of_their_mean_size": 45.5}, "LDA against r²SCAN+rVV10": {"on_each_member's_sign": {"agree": 3, "disagree": 0}, "on_each_pair's_order": {"agree": 2, "disagree": 0, "too_close_to_tell": 1}, "mean_difference": 1.5, "mean_absolute_difference_as_percent_of_the_mean_size": 10.1, "mean_absolute_difference_in_changes_between_members_as_percent_of_their_mean_size": 50.0}}}, {"quantity": "the permittivity between fields of ±1 MV/cm normal to the film", "methods_and_checks": ["DFT in VASP at 0 K, in small ordered cells, from structures that the learned potential PET-MAD proposed. Each functional has its own relaxations. Of the checks against measurements that bear on such cells, r²SCAN+rVV10 passed none and missed 1, as the members' records say. A doped cell is one arrangement in one shape of cell, either of which can decide the sign of a change."], "members": [{"member": "(001)", "note": "As the cell repeats, its added La and Al atoms form endless rows of sites under 4 Å apart. Its own record lists a doubt.", "r²SCAN+rVV10": 79.2, "PBEsol": 85.3, "LDA": 66.2}, {"member": "(110)", "note": "As the cell repeats, its added La and Al atoms form endless rows of sites under 4 Å apart. Its own record lists a doubt.", "r²SCAN+rVV10": 67.5, "PBEsol": 75.3, "LDA": 59.7}, {"member": "(111)", "note": "As the cell repeats, its added La and Al atoms form endless rows of sites under 4 Å apart. Its own record lists a doubt.", "r²SCAN+rVV10": 70.1, "PBEsol": 77.4, "LDA": 63.3}], "agreement": {"margin": 2.0, "all methods": {"on_each_member's_sign": {"agree": 3, "disagree": 0}, "on_each_pair's_order": {"agree": 3, "disagree": 0}}, "PBEsol against r²SCAN+rVV10": {"on_each_member's_sign": {"agree": 3, "disagree": 0}, "on_each_pair's_order": {"agree": 3, "disagree": 0}, "mean_difference": 7.07, "mean_absolute_difference_as_percent_of_the_mean_size": 9.8, "mean_absolute_difference_in_changes_between_members_as_percent_of_their_mean_size": 14.5}, "LDA against r²SCAN+rVV10": {"on_each_member's_sign": {"agree": 3, "disagree": 0}, "on_each_pair's_order": {"agree": 3, "disagree": 0}, "mean_difference": -9.2, "mean_absolute_difference_as_percent_of_the_mean_size": 12.7, "mean_absolute_difference_in_changes_between_members_as_percent_of_their_mean_size": 53.0}}}, {"quantity": "the gap, in eV", "methods_and_checks": ["DFT in VASP at 0 K, in small ordered cells, from structures that the learned potential PET-MAD proposed. Each functional has its own relaxations, but for the hybrids and any G₀W₀, which are on the r²SCAN+rVV10 structures. Of the checks against measurements that bear on such cells, HSE06 passed 1 and missed none, as the members' records say. A doped cell is one arrangement in one shape of cell, either of which can decide the sign of a change."], "members": [{"member": "(001)", "note": "As the cell repeats, its added La and Al atoms form endless rows of sites under 4 Å apart. Its own record lists a doubt.", "r²SCAN+rVV10": 2.42, "PBEsol": 2.09, "LDA": 2.1, "HSE06": 3.58, "dielectric-dependent hybrid": 3.63}, {"member": "(110)", "note": "As the cell repeats, its added La and Al atoms form endless rows of sites under 4 Å apart. Its own record lists a doubt.", "r²SCAN+rVV10": 2.29, "PBEsol": 1.92, "LDA": 1.91, "HSE06": 3.42, "dielectric-dependent hybrid": 3.48}, {"member": "(111)", "note": "As the cell repeats, its added La and Al atoms form endless rows of sites under 4 Å apart. Its own record lists a doubt.", "r²SCAN+rVV10": 2.41, "PBEsol": 2.07, "LDA": 2.07, "HSE06": 3.56, "dielectric-dependent hybrid": 3.62}], "agreement": {"margin": 0.02, "all methods": {"on_each_member's_sign": {"agree": 3, "disagree": 0}, "on_each_pair's_order": {"agree": 2, "disagree": 0, "too_close_to_tell": 1}}, "PBEsol against r²SCAN+rVV10": {"on_each_member's_sign": {"agree": 3, "disagree": 0}, "on_each_pair's_order": {"agree": 2, "disagree": 0, "too_close_to_tell": 1}, "mean_difference": -0.347, "mean_absolute_difference_as_percent_of_the_mean_size": 14.6, "mean_absolute_difference_in_changes_between_members_as_percent_of_their_mean_size": 30.8}, "LDA against r²SCAN+rVV10": {"on_each_member's_sign": {"agree": 3, "disagree": 0}, "on_each_pair's_order": {"agree": 2, "disagree": 0, "too_close_to_tell": 1}, "mean_difference": -0.347, "mean_absolute_difference_as_percent_of_the_mean_size": 14.6, "mean_absolute_difference_in_changes_between_members_as_percent_of_their_mean_size": 46.2}, "HSE06 against r²SCAN+rVV10": {"on_each_member's_sign": {"agree": 3, "disagree": 0}, "on_each_pair's_order": {"agree": 2, "disagree": 0, "too_close_to_tell": 1}, "mean_difference": 1.15, "mean_absolute_difference_as_percent_of_the_mean_size": 48.3, "mean_absolute_difference_in_changes_between_members_as_percent_of_their_mean_size": 23.1}, "dielectric-dependent hybrid against r²SCAN+rVV10": {"on_each_member's_sign": {"agree": 3, "disagree": 0}, "on_each_pair's_order": {"agree": 2, "disagree": 0, "too_close_to_tell": 1}, "mean_difference": 1.2, "mean_absolute_difference_as_percent_of_the_mean_size": 50.7, "mean_absolute_difference_in_changes_between_members_as_percent_of_their_mean_size": 15.4}}}]}